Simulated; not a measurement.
{"formula": "ScTi4Se8", "space_group": "C2", "property": "magnetic ground state among collinear orders", "method": {"name": "r²SCAN", "program": "dft", "known_error": "On metals with no moment on V to Ni or in an f shell in our tests, it told rightly whether a magnet has a net moment or is an antiferromagnet in 4 of 7, gave moments to 7 of 18 that have no magnetic order, and made weak magnets' moments several times too large. Its competing phases and elements may have used any of our builds. Put on one zero, their energies agreed within 0.13 meV per atom in nine of ten, but about one magnetic run in fifty ended in another state."}, "notes": ["The moments are spins alone, and a site's is that within a sphere whose radius is about 0.4 of its atom's shortest bond.", "A label such as Ti1 counts that element's sites, in the structure's order.", "r²SCAN can give a metal moments that are too large, or that the real one lacks, and can choose the wrong order."], "caution": "Some of these results are doubtful; see the notes after them.", "structure": {"cell": {"a": 12.552, "b": 7.274, "c": 7.594, "beta": 123.68}, "sites": [["Sc", "2a", 0, 0, 0], ["Ti", "2b", 0, 0.5081, 0.5], ["Ti", "2b", 0, 0.9633, 0.5], ["Ti", "4c", 0.2457, 0.7186, 0.5008], ["Se", "4c", 0.0023, 0.7286, 0.7574], ["Se", "4c", 0.0043, 0.2319, 0.2714], ["Se", "4c", 0.2454, 0.9739, 0.7328], ["Se", "4c", 0.2456, 0.4749, 0.7431]], "relaxed_in": "r²SCAN", "starting_structure": "a calculated one from the Alexandria database"}, "values": {"magnetic_order": "antiferromagnetic", "kind_of_order_is_decided_in_this_method": true, "net_moment_μB_per_formula_unit": 0.0, "site_moments_μB": {"Ti1": [0.78, -0.78], "Ti2": [0.48, -0.48], "Ti3": [0.39, -0.39]}, "list_of_orders": [{"order": "the ground state's order (spins opposed in half of the Ti–Ti pairs at 3.62 Å, half at 6.27 Å and half at 6.65 Å)", "energy_meV_per_magnetic_atom": -10.6}, {"order": "spins opposed in none of the Ti–Ti pairs at 3.62 Å, none at 6.27 Å and all at 6.65 Å", "energy_meV_per_magnetic_atom": -2.7}, {"order": "parallel spins", "energy_meV_per_magnetic_atom": 0}, {"order": "spins opposed in 2/3 of the Ti–Ti pairs at 3.62 Å, 1/3 at 6.27 Å and 2/3 at 6.65 Å (0.4 μB on only 3/4 of the Ti)", "energy_meV_per_magnetic_atom": 10.5}]}, "ground_state": {"method": "r²SCAN", "program": "dft", "energy_above_hull_meV_per_atom": 17}, "notes_on_the_results": {"notes": ["By their coarse meshes of k-points, the list's energies can be several meV off.", "The crystal's relaxation began in space group R-3m with 13 atoms in the primitive cell, and didn't keep that symmetry.", "Spins are parallel out to 3.96 Å, and opposed in all of the Ti1–Ti2 pairs at 6.28 Å and in all at 6.66 Å. That leaves out the Ti atoms with smaller moments. The spins form alternating (100) layers, 5.2 Å apart.", "This is the lowest state found from nine collinear starts. The list's distances and energies, per magnetic atom, are from rougher runs with fewer k-points, on the structure relaxed from parallel spins. With the two compared states relaxed and with the full k-points, this state lies 43 meV per magnetic atom below parallel spins. The list leaves out further states, from +13.3 up. The atoms that count as magnetic here are half of the Ti.", "This order ends lower than in the list, after a relaxation that shifts atoms by up to 0.21 Å.", "The ground state's bands, in r²SCAN, touch or overlap only slightly, and that functional can close a real gap."]}}